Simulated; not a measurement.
{"reaction": "WCp(CO)2(NO) → WCp(CO)(NO) + CO", "what": "Loss of CO from dicarbonyl(cyclopentadienyl)(nitrosyl)tungsten as a neutral molecule, in the gas", "ligands": {"Cp": "cyclopentadienyl", "CO": "carbonyl", "NO": "nitrosyl"}, "about": "Each species is calculated as one uncharged molecule in vacuum, in its lowest form found, whatever its form in a real solid, liquid or vapour. Molecules are chosen to fill series, and some have never been made.", "series": ["Loss of CO from MCp(CO)2(NO) as a neutral molecule, in the gas"], "method": {"program": "The DFT code, in Gaussian basis sets, with all electrons and scalar relativity (X2C).", "structures": "Shapes, conformers and spins were searched with the learned potential OrbMol-v2. The lowest few of each spin were then relaxed in PBE0-D3(BJ), which also gave the harmonic vibrations. That used x2c-TZVPPall on C and H, and the energies' basis on other atoms.", "energies": "Single points on those structures, each with a search for lower electronic states, in x2c-TZVPPall (quadruple zeta from K on) with added diffuse functions, and with no counterpoise correction. Open shells are unrestricted, and so is a singlet where that lowers it. Each species has the spin that is lowest in ωB97M-V, which is the main method. ωB97M(2) is a double hybrid. Its second-order term can fail badly for a partly filled d shell, above all in the first row.", "CCSD(T)": "On restricted Hartree–Fock orbitals, in x2c-TZVPPall, plus MP2's change on going to x2c-QZVPPall with added diffuse functions. Hf to Hg instead have cc-pwCVTZ-PP and cc-pwCVQZ-PP, with core potentials. The valence is correlated, with any shells just under it, and the rest is frozen. It isn't extrapolated to a complete basis.", "thermal_terms": "An ideal gas at 1 bar, of rigid rotors with PBE0-D3(BJ)'s unscaled harmonic vibrations. The entropy of modes under about 100 cm⁻¹ is damped by Grimme's formula. Only one conformer counts, so entropies and free energies of floppy molecules are rough. All the methods share these terms, and the spin–orbit shift.", "charges_and_bond_orders": "Intrinsic charges and spin populations come from the DFT code's own form of intrinsic atomic orbitals, and bond orders are Wiberg–Mayer indices in similar orbitals.", "spin_orbit_coupling": "Its shift is that of self-consistent two-component PBE0, in a triple-zeta basis with spin–orbit core potentials on heavy atoms. A light degenerate radical has its first-order lowering instead, and a free F, Cl or Br atom has its hydride's shift plus that lowering (an atom's from the DFT code's built-in PBE atom)."}, "check_against_measurements": "On 25 measured binding enthalpies of neutral ligands (mostly CO on transition metals, and amines and ethers on group 13), ωB97M-V is off by a mean of 13 kJ/mol (12%), and misses the marks that were set beforehand. Its changes between like molecules are 52% off, and 23 of the 27 clear ones have the right sign. The other methods' mean errors are PBE0-D3(BJ) 14% (a miss), r²SCAN-D4 17% (a miss), ωB97M(2) 27% (a miss), CCSD(T) 9.9% on 18. CCSD(T)'s leaves out 2 cases with a free Cu atom or opposed spins, withheld by a rule made after this check showed that such values can be far off.", "check_of_the_search": "Of 139 random reactions that were searched again, with 2.5 times the effort and other random starts, 0 of 263 species and 2 of 32 saddles came out over 4 kJ/mol lower. The largest fall in a barrier was 41 kJ/mol (13%). The reaction enthalpies moved by a mean of 0.1 kJ/mol (0.04%). That leaves out 1 whose repeat hadn't ended.", "doubts": ["Some of these results are doubtful; see the notes after them."], "products_less_reactants": {"enthalpy_at_298_K_kJ_per_mol": {"ωB97M-V": 242.4, "PBE0-D3(BJ)": 272.0, "r²SCAN-D4": 281.5, "ωB97M(2)": 254.0, "CCSD(T)": 240.3}, "agreement": "The 5 values agree on its sign. They span 41 kJ/mol, or 17% of ωB97M-V's.", "its_parts_kJ_per_mol": {"ωB97M-V electronic energy": 253.1, "spin–orbit shift": -3.1, "PBE0-D3(BJ) zero-point energy": -10.3, "heating to 298 K": 2.7}, "PBE0-D3(BJ)_entropy_at_298_K_J_per_mol_K": 158, "ωB97M-V_Gibbs_energy_at_1_bar_kJ_per_mol": {"298 K": 195, "500 K": 162, "700 K": 129}, "D3(BJ)_dispersion's_part_of_PBE0's_value_kJ_per_mol": 9.1}, "the_broken_bond_in_PBE0-D3(BJ)": {"ligand": "CO", "distances_Å": {"W–C": 1.973}, "bond_order": 1.06, "relaxed_force_constant_N_per_m": 327, "ligand's_intrinsic_charge_e": -0.08, "ligand's_Bader_charge_e": -0.34, "electronic_energy_to_part_the_unrelaxed_fragments_kJ_per_mol": 298, "their_relaxation_afterwards_kJ_per_mol": {"the rest": -12, "the ligand": -3}}, "ceilings_on_the_rate": {"method": "A rough ceiling, as no path was searched: the equilibrium constant, times the rate at which the two products would rejoin if every collision of hard spheres 5 Å across did so, and at most kT/h. A barrier to rejoining, a change of spin or the need to line up makes the real rate lower, perhaps by powers of ten. It's the forward rate alone, in the high-pressure limit, so a small molecule at a reactor's pressure can be far slower, and a surface far faster. The rates aren't checked against measurements, and an error of 10 kJ/mol changes one 8-fold at 300 °C. The methods share their entropies, whose error can be tenfold too, and isn't in the spread.", "200 °C": {"log10_of_the_rate_per_s": {"ωB97M-V": -8.5, "PBE0-D3(BJ)": -11.8, "r²SCAN-D4": -12.8, "ωB97M(2)": -9.8, "CCSD(T)": -8.3}, "spread_across_methods_in_powers_of_ten": 4.5, "in_ωB97M-V": {"set_by": "the products' parting", "ΔH_kJ_per_mol": 242, "log10_of_the_prefactor_of_exp(−ΔH/RT)_per_s": 18.2}}, "300 °C": {"log10_of_the_rate_per_s": {"ωB97M-V": -3.8, "PBE0-D3(BJ)": -6.5, "r²SCAN-D4": -7.4, "ωB97M(2)": -4.9, "CCSD(T)": -3.6}, "spread_across_methods_in_powers_of_ten": 3.8, "in_ωB97M-V": {"set_by": "the products' parting", "ΔH_kJ_per_mol": 241, "log10_of_the_prefactor_of_exp(−ΔH/RT)_per_s": 18.1}}, "400 °C": {"log10_of_the_rate_per_s": {"ωB97M-V": -0.6, "PBE0-D3(BJ)": -2.9, "r²SCAN-D4": -3.6, "ωB97M(2)": -1.5, "CCSD(T)": -0.4}, "spread_across_methods_in_powers_of_ten": 3.2, "in_ωB97M-V": {"set_by": "the products' parting", "ΔH_kJ_per_mol": 240, "log10_of_the_prefactor_of_exp(−ΔH/RT)_per_s": 18.0}}}, "species": [{"species": "WCp(CO)2(NO)", "name": "dicarbonyl(cyclopentadienyl)(nitrosyl)tungsten", "formula": "C7H5NO3W", "spin": "singlet", "spins_tried": ["singlet", "triplet", "quintet"], "starts_relaxed": {"by the learned potential": 38, "by DFT, until clearly higher": 6}, "in_PBE0-D3(BJ)": {"bonds_to_the_centre": [{"ligand": "Cp", "count": 1, "binds": "by 5 of its 5 possible donor atoms", "distances_Å": {"W–C": [2.35, 2.351, 2.356, 2.362, 2.364]}, "sum_of_those_bonds'_orders": 1.14, "ligand's_intrinsic_charge_e": -0.3}, {"ligand": "CO", "count": 2, "distances_Å": {"W–C": 1.973}, "bond_order": 1.06, "relaxed_force_constant_N_per_m": 327, "ligand's_intrinsic_charge_e": -0.08}, {"ligand": "NO", "count": 1, "distances_Å": {"W–N": 1.808}, "bond_order": 1.54, "relaxed_force_constant_N_per_m": 588, "ligand's_intrinsic_charge_e": -0.17}], "angles_degrees": {"C–W–C": [88], "C–W–Cp": [122], "C–W–N": [91], "Cp–W–N": [130]}, "centre's_charge_e": {"intrinsic": 0.64, "Bader": 1.64}, "dipole_moment_D": 4.54, "highest_filled_level_eV": -6.31, "orbital_gap_eV": 4.51, "zero_point_energy_kJ_per_mol": 289.1, "entropy_at_298_K_J_per_mol_K": 445, "strongest_harmonic_infrared_bands_[cm⁻¹,km/mol]": [[481, 43], [832, 41], [1822, 1334], [2040, 1250], [2109, 774]], "atoms_Å": "W 0.000 0.000 0.000; C -0.427 2.088 1.022; C 0.522 1.402 1.828; C -0.097 0.236 2.336; C -1.435 0.199 1.857; C -1.630 1.343 1.035; H -0.260 3.012 0.492; H 1.538 1.714 2.015; H 0.361 -0.487 2.992; H -2.175 -0.550 2.091; H -2.543 1.609 0.526; C -1.244 -0.549 -1.429; O -1.994 -0.836 -2.248; C 0.583 -1.880 0.134; O 0.932 -2.965 0.255; N 1.298 0.363 -1.205; O 2.149 0.656 -1.947"}}, {"species": "WCp(CO)(NO)", "name": "carbonyl(cyclopentadienyl)(nitrosyl)tungsten", "formula": "C6H5NO2W", "spin": "singlet", "spins_tried": ["singlet", "triplet", "quintet"], "electronic_energies_of_other_low_spins_over_this_one_kJ_per_mol": {"triplet": {"ωB97M-V": 2.5, "PBE0-D3(BJ)": 6.6, "r²SCAN-D4": 7.3, "ωB97M(2)": 26.5}}, "starts_relaxed": {"by the learned potential": 90, "by DFT, until clearly higher": 3}, "in_PBE0-D3(BJ)": {"bonds_to_the_centre": [{"ligand": "Cp", "count": 1, "binds": "by 5 of its 5 possible donor atoms", "distances_Å": {"W–C": [2.23, 2.233, 2.343, 2.352, 2.389]}, "sum_of_those_bonds'_orders": 1.54, "ligand's_intrinsic_charge_e": -0.29}, {"ligand": "CO", "count": 1, "distances_Å": {"W–C": 1.953}, "bond_order": 1.2, "relaxed_force_constant_N_per_m": 337, "ligand's_intrinsic_charge_e": -0.16}, {"ligand": "NO", "count": 1, "distances_Å": {"W–N": 1.79}, "bond_order": 1.68, "relaxed_force_constant_N_per_m": 611, "ligand's_intrinsic_charge_e": -0.24}], "angles_degrees": {"C–W–Cp": [120], "C–W–N": [92], "Cp–W–N": [126]}, "centre's_charge_e": {"intrinsic": 0.68, "Bader": 1.5}, "dipole_moment_D": 4.69, "highest_filled_level_eV": -5.67, "orbital_gap_eV": 2.96, "zero_point_energy_kJ_per_mol": 265.4, "entropy_at_298_K_J_per_mol_K": 406, "strongest_harmonic_infrared_bands_[cm⁻¹,km/mol]": [[492, 19], [605, 15], [817, 37], [1785, 1282], [2032, 1192]], "atoms_Å": "W 0.000 0.000 0.000; C 1.723 -1.350 0.443; C 0.620 -2.142 0.000; C 0.416 -1.840 -1.389; C 1.362 -0.863 -1.762; C 2.188 -0.563 -0.654; H 2.146 -1.364 1.435; H 0.110 -2.902 0.568; H -0.331 -2.280 -2.031; H 1.433 -0.401 -2.736; H 3.022 0.120 -0.645; C -1.852 -0.502 0.367; O -2.890 -0.928 0.630; N 0.137 0.871 1.558; O 0.322 1.338 2.621"}}, {"species": "CO", "name": "carbon monoxide", "formula": "CO", "smiles": "[C-]#[O+]", "spin": "singlet"}], "notes_on_the_results": {"doubts": ["In ωB97M-V the triplet of WCp(CO)(NO) is only 2 kJ/mol higher, which is too little to be sure of its spin."]}, "run_times": ["search over shapes, conformers and spins, with the learned potential OrbMol-v2, 3 runs (2 to 17 atoms): 11 to 309 s each on 4 vCPUs (AMD EPYC, Intel Xeon).", "PBE0-D3(BJ) relaxations and vibrations, in the DFT code, 2 runs (15 to 17 atoms): 1,670 to 2,294 s each on 8 vCPUs (AMD EPYC).", "single points in four functionals, with PBE0's charges and bond orders, in the DFT code, 3 runs (15 to 17 atoms): 356 to 877 s each on 8 vCPUs (AMD EPYC).", "PBE0-D3(BJ) relaxations and vibrations, in the DFT code (2 atoms): 6 s on 4 vCPUs (AMD EPYC).", "single points in four functionals, with PBE0's charges and bond orders, in the DFT code (2 atoms): 9 s on 4 vCPUs (AMD EPYC).", "PBE0 single points without and with spin–orbit coupling, in the DFT code, 2 runs (15 to 17 atoms): 34 to 47 s each on 8 vCPUs (AMD EPYC).", "CCSD(T) in a triple-zeta basis, and MP2 in a quadruple-zeta one, in the DFT code (17 atoms): 33 s on one H200.", "CCSD(T) in a triple-zeta basis, and MP2 in a quadruple-zeta one, in the DFT code (15 atoms): 537 s on 32 vCPUs (AMD EPYC).", "PBE0 single points without and with spin–orbit coupling, in the DFT code (2 atoms): 3 s on 4 vCPUs (AMD EPYC).", "CCSD(T) in a triple-zeta basis, and MP2 in a quadruple-zeta one, in the DFT code (2 atoms): 3 s on 4 vCPUs (AMD EPYC).", "PBE0-D3(BJ) single points of the two unrelaxed fragments, in the DFT code (15 atoms): 92 s on 8 vCPUs (AMD EPYC)."]}